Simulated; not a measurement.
{"material": "amorphous Ge₂₆Se₃₈Te₃₆", "family": "selector and phase-change alloys", "design": {"base": "Ge", "second": "Te", "second_percent": 36, "third": "Se", "third_percent": 38, "fourth": null, "fourth_percent": 0}, "nominal_atomic_percent": {"Ge": 26.0, "Se": 38.0, "Te": 36.0}, "method": "One cell of this glass, which learned potentials quenched from the melt and DFT then relaxed. One cell's values scatter about the glass's. The melts were cooled under a load, which was chosen to bring six trial glasses near their measured densities. So fast a quench leaves more disorder than a real glass has, and the composition may really crystallise or unmix. VASP then calculated the cells in r²SCAN+rVV10 at one k-point, without spin. A learned potential proposes how the ions follow a strain or a field, and directions in which it slides are pinned. That can leave one cell's modulus a fifth too high. The moduli are Voigt's averages, an upper bound. Neighbours are counted within 0.4 Å of the sum of their covalent radii but not across four-membered rings, and their means are over the atoms. The mean bond length averages each kind of bond's median. The formation energy is from the elements' crystals and molecules, with no correction. The electrons' responses are plain r²SCAN's. The spectrum is of independent electrons on a finer mesh, with the empty bands raised by HSE06's shift. Tauc's line is fitted where α is 100,000 to 400,000 per cm. The index is at 1550 nm, from that spectrum alone. The index leaves out the defects' absorption, below the Tauc gap or under 0.25 eV in r²SCAN. A nearly gapless cell's index can be a fifth from the others'.", "check_against_measurements": {"summary": "Against measurements on chalcogenide films and glasses, this method's mean error, and its root-mean-square error in a change, were: density 3% low and 4% (32 cases, and 1 with no value); Young's modulus 14% low and 20% (32 cases); index 7% high and 11% (18 cases); dielectric constant κ 4% high and 24% (8 cases, and 2 with no value); Tauc gap 22% low and 29% (27 cases). Over amorphous materials of all sorts, they were 1% high and 2% for 50 bond lengths, and 1% high and 13% for 53 coordination numbers. Between like materials the Tauc gap did no better than predicting no change. There were too few cases to judge dielectric constant κ. No formation energy or thermal conductivity was compared.", "properties": {"density": {"bar": "met", "least_change_taken_as_resolved": "10%"}, "Young's modulus": {"bar": "missed, with an error in a change of 20%, against a bar of 13% and 44% for predicting no change", "least_change_taken_as_resolved": "22%"}, "refractive index": {"bar": "missed, with an error in a change of 11%, against a bar of 3.5% and 22% for predicting no change", "least_change_taken_as_resolved": "13%"}, "mean bond length": {"bar": "missed, with an error in a change of 2.7% among films, against a bar of 2% and 22% for predicting no change", "least_change_taken_as_resolved": "4%"}, "mean coordination number": {"bar": "missed, with an error in a change of 13% (15% among films), against a bar of 10% and 69% for predicting no change", "least_change_taken_as_resolved": "17%"}}, "failed": {"Tauc gap, between like materials": "an error in a change of 29%, against a bar of 9% and 24% for predicting no change"}}, "atoms_in_the_cell": {"Ge": 26, "Se": 38, "Te": 36}, "density_g_per_cm3": 4.834, "youngs_modulus_gpa": 18.119, "mean_coordination": 2.58, "mean_bond_length_angstrom": 2.529, "formation_energy_ev_per_atom": -0.078, "refractive_index": 3.221, "tauc_gap_ev": 0.878, "bulk_modulus_gpa": 14.567, "shear_modulus_gpa": 7.008, "hse06_gap_between_levels_at_gamma_ev": 1.17, "failures": ["It gave no response to a field. The electrons didn't reach self-consistency."], "structure_from_the_learned_potential": {"cubic_cell_side_angstrom": 14.747, "positions_angstrom": {"Ge": [[10.557, 9.227, 4.877], [5.513, 14.238, 1.499], [8.722, 9.537, 11.792], [1.011, 0.43, 10.639], [12.469, 4.248, 2.252], [7.943, 0.757, 8.045], [6.633, 4.932, 0.166], [3.321, 9.985, 8.314], [6.266, 4.438, 12.439], [8.138, 13.65, 5.28], [0.49, 5.084, 4.514], [7.509, 12.605, 13.389], [3.45, 2.2, 10.492], [8.202, 12.266, 9.722], [14.201, 4.994, 14.515], [0.384, 12.617, 1.057], [3.033, 5.605, 12.5], [12.046, 8.845, 11.39], [2.626, 14.6, 2.963], [5.568, 12.37, 7.132], [9.377, 14.007, 1.728], [10.219, 6.654, 13.721], [14.449, 6.352, 11.238], [9.439, 2.844, 0.503], [3.312, 2.768, 4.986], [12.041, 11.659, 2.658]], "Se": [[1.959, 8.278, 7.353], [6.985, 11.403, 5.503], [10.237, 3.599, 2.618], [11.886, 7.324, 5.062], [1.077, 10.815, 2.406], [9.328, 13.55, 8.068], [13.075, 4.144, 4.524], [13.892, 2.924, 0.896], [1.942, 6.215, 10.477], [9.93, 4.133, 13.348], [3.316, 11.8, 6.753], [10.54, 9.805, 2.565], [0.835, 4.797, 6.858], [5.124, 6.603, 12.11], [0.344, 14.609, 2.377], [13.048, 10.323, 9.818], [3.961, 1.315, 1.634], [10.245, 0.642, 14.744], [13.941, 8.164, 12.688], [10.879, 13.586, 3.552], [3.1, 4.175, 6.89], [7.16, 2.802, 1.095], [13.267, 6.358, 9.197], [8.415, 7.182, 11.911], [5.861, 14.258, 13.867], [1.23, 2.645, 9.796], [10.719, 10.013, 13.0], [13.738, 4.368, 12.308], [8.867, 13.533, 11.651], [12.719, 6.339, 1.117], [6.702, 10.471, 12.623], [5.535, 9.177, 8.724], [3.326, 14.568, 10.62], [1.965, 3.686, 3.274], [2.618, 0.503, 5.281], [9.063, 10.079, 9.492], [5.835, 12.262, 9.512], [7.451, 0.08, 2.918]], "Te": [[0.222, 0.608, 13.105], [4.262, 8.367, 1.081], [6.197, 5.604, 4.059], [2.904, 8.034, 4.944], [7.182, 1.653, 10.384], [3.843, 10.903, 14.381], [6.795, 8.651, 2.122], [7.526, 5.675, 8.32], [4.612, 5.334, 1.811], [8.689, 11.73, 0.739], [9.543, 6.071, 6.284], [1.803, 13.04, 13.687], [13.955, 11.191, 4.347], [3.031, 9.256, 12.261], [11.554, 11.211, 6.295], [8.5, 6.595, 1.217], [12.718, 12.203, 0.235], [5.379, 3.28, 9.081], [4.029, 12.396, 2.642], [10.654, 2.88, 9.883], [12.158, 1.294, 11.679], [3.779, 3.118, 13.005], [8.288, 8.536, 5.918], [1.728, 6.31, 14.683], [12.618, 8.958, 7.641], [11.693, 1.11, 6.427], [2.066, 10.977, 10.38], [12.599, 3.204, 8.016], [12.229, 13.453, 10.683], [0.568, 7.534, 3.616], [9.183, 2.164, 6.173], [5.906, 2.953, 4.733], [5.849, 0.151, 6.544], [10.847, 6.7, 10.41], [5.116, 6.856, 7.657], [14.357, 13.762, 8.961]]}}, "structure_relaxed_by_dft": {"cubic_cell_side_angstrom": 14.824, "positions_angstrom": {"Ge": [[10.642, 9.261, 4.869], [5.582, 14.33, 1.544], [8.745, 9.583, 11.794], [1.052, 0.381, 10.75], [12.587, 4.284, 2.199], [7.933, 0.808, 8.185], [6.685, 4.994, 0.205], [3.247, 10.076, 8.4], [6.3, 4.371, 12.574], [8.138, 13.659, 5.443], [0.501, 5.111, 4.521], [7.575, 12.653, 13.473], [3.49, 2.211, 10.528], [8.231, 12.359, 9.767], [14.362, 5.033, 14.545], [0.464, 12.704, 1.013], [3.078, 5.65, 12.507], [12.104, 8.89, 11.4], [2.664, 14.679, 2.998], [5.542, 12.461, 7.245], [9.431, 14.063, 1.743], [10.212, 6.659, 13.673], [14.544, 6.396, 11.267], [9.461, 2.865, 0.475], [3.293, 2.772, 5.072], [12.152, 11.715, 2.622]], "Se": [[1.782, 8.474, 7.436], [6.965, 11.449, 5.662], [10.354, 3.611, 2.551], [11.978, 7.345, 5.049], [1.113, 10.889, 2.369], [9.368, 13.682, 8.121], [13.149, 4.161, 4.483], [14.042, 2.966, 0.865], [1.966, 6.244, 10.493], [9.847, 4.119, 13.339], [3.285, 11.942, 6.872], [10.635, 9.851, 2.556], [0.769, 4.78, 6.875], [5.205, 6.583, 12.12], [0.386, 14.667, 2.376], [13.141, 10.373, 9.833], [4.028, 1.311, 1.676], [10.204, 0.626, 14.782], [13.989, 8.203, 12.721], [10.971, 13.637, 3.531], [3.004, 4.081, 7.029], [7.206, 2.853, 1.166], [13.341, 6.409, 9.243], [8.423, 7.211, 11.855], [5.968, 14.334, 13.995], [1.232, 2.581, 9.854], [10.74, 10.014, 13.029], [13.864, 4.392, 12.348], [8.895, 13.605, 11.712], [12.866, 6.37, 1.052], [6.748, 10.516, 12.714], [5.424, 9.178, 8.789], [3.388, 14.643, 10.709], [1.986, 3.679, 3.322], [2.577, 0.495, 5.313], [9.11, 10.176, 9.501], [5.861, 12.36, 9.613], [7.517, 0.038, 2.962]], "Te": [[0.255, 0.597, 13.208], [4.339, 8.439, 1.012], [5.974, 5.713, 4.111], [2.976, 7.72, 5.25], [7.224, 1.759, 10.541], [3.938, 10.966, 14.483], [6.751, 8.644, 2.314], [7.481, 5.85, 8.209], [4.578, 5.388, 1.755], [8.786, 11.774, 0.719], [9.734, 6.033, 6.227], [1.959, 13.189, 13.79], [14.088, 11.28, 4.308], [3.287, 9.293, 12.3], [11.608, 11.277, 6.273], [8.507, 6.728, 1.207], [12.855, 12.264, 0.2], [5.468, 3.428, 9.226], [4.133, 12.506, 2.729], [10.719, 2.789, 9.877], [12.183, 1.286, 11.73], [3.739, 3.16, 13.084], [8.411, 8.45, 5.944], [1.713, 6.494, 14.601], [12.719, 9.071, 7.651], [11.581, 1.204, 6.299], [2.008, 10.931, 10.538], [12.678, 3.114, 7.992], [12.28, 13.523, 10.762], [0.721, 7.538, 3.642], [9.098, 2.313, 6.317], [5.869, 3.03, 4.752], [5.891, 0.156, 6.592], [10.927, 6.746, 10.408], [4.898, 6.836, 7.788], [14.475, 13.752, 9.102]]}}, "run_times": ["melt and quench on a learned NEP in LAMMPS, and an anneal on PET-MAD-S 1.6, 6 runs (100 atoms): 709 to 815 s each on 4 vCPUs (Intel Xeon).", "r²SCAN+rVV10 relaxation in VASP, 6 runs (100 atoms): 393 to 2,491 s each on 16 vCPUs (AMD EPYC, Intel Xeon).", "r²SCAN response to a field in VASP, 3 runs (100 atoms): 2,016 to 7,614 s each on 16 vCPUs (AMD EPYC, Intel Xeon).", "r²SCAN+rVV10 force constants in VASP, 3 runs (100 atoms): 587 to 765 s each on 16 vCPUs (Intel Xeon).", "r²SCAN+rVV10 elastic constants in VASP, 6 runs (100 atoms): 893 to 1,590 s each on 16 vCPUs (AMD EPYC).", "HSE06 levels in VASP, 4 runs (100 atoms): 153 to 270 s each on 16 vCPUs (AMD EPYC, Intel Xeon).", "r²SCAN optical spectrum in VASP, 4 runs (100 atoms): 641 to 895 s each on 16 vCPUs (AMD EPYC, Intel Xeon).", "r²SCAN response to a field in VASP, with no result: 5,941 s on 16 vCPUs (AMD EPYC)."]}